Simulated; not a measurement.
{"fragment": "SiHN(C(CH3)(NCH3))(CH3)", "formula": "SiC4H10N2", "face": "ScSi(010)", "about": "Part of a network of reactions for the thermal atomic layer deposition of ScSi on itself. The slab was cut from the crystal at rev-vdW-DF2's lattice (a = 3.975, b = 9.870, c = 3.658 Å), and is 7.6 Å thick, with its lowest 50% of atoms held and Sc and Si outermost. In rev-vdW-DF2 it had the lowest surface energy of 26 endings of 9 low-index faces that aren't polar, each in its smallest cell, at chemical potentials midway between those of the film's equilibria with its two neighbouring solids. In rev-vdW-DF2's tests of this slab with Cl, CO and an adatom, a finer k-mesh than the energies' moved an energy of adsorption by up to 0.01 eV (0.6%), a wider cell (where the site was the same) by 0.007 eV (0.3%), and more held layers by 0.02 eV (1.1%), where the percentages are of those energies' mean size. Its low work function can bring the program's warning of density in the vacuum, but 7.5 Å more vacuum moved the energies of HN(CH₃)₂, CH₃ and Br by at most 0.001 eV (0.1% of their binding).", "method": "Plane-wave PAW DFT. rev-vdW-DF2 made the structures and vibrations, from starts that learned potentials proposed, and r²SCAN+rVV10, optB88-vdW and RPBE are single points on those structures. optB88-vdW is close kin to rev-vdW-DF2, so their agreement shows little, and RPBE has no dispersion, so it binds large fragments too weakly. A star marks what is adsorbed. Each fragment is alone in its cell on a clean face, where a film that grows is crowded and rough. Energies are electronic, with no zero-point energy unless they say so. The slab is Sc32Si32, with its lowest 32 atoms held, in a cell of 1.16 nm² by 25 Å, with a dipole correction. Its k-mesh is 2×2 shifted for structures and 3×3 for energies, which are extrapolated from a Gaussian smearing of 0.2 eV. Each energy had a search for lower electronic states. rev-vdW-DF2's also tested for a magnet, and the other methods have spin only where it found one. Free molecules and solids were relaxed in rev-vdW-DF2 too, in cells and meshes of their own, and each method has one cutoff for them and the slab. Atoms count as bonded within 1.22 times the sum of their covalent radii plus 0.1 Å, and hollows of different stacking aren't told apart. Wavenumbers are with the slab held still, so by the reduced mass the stretch of a bond to one of its atoms is too low, by up to about half where that atom is much the lighter.", "search": "The learned potential PET-MAD relaxed 112 starts, which were made by docking it at random sites. It then tried 96 changes to the lowest. Another learned potential relaxed 144 more starts. DFT relaxed 5 of the proposed structures.", "known_errors": ["Against 9 binding energies of H, O and small molecules on Ru, Rh and Ir, derived from measurements, the mean absolute error was 0.33 eV (29% of the mean size) in rev-vdW-DF2, 0.49 (43%) in r²SCAN+rVV10, 0.33 (29%) in optB88-vdW and 0.29 (25%) in RPBE. In rev-vdW-DF2, all of them were too strong. RPBE's error is mostly that of NH₃ and two alkanes, which it binds too weakly or not at all. In rev-vdW-DF2, 7 differences between them of over 0.2 eV (0.61 on average) were 25% off, and 100% had the right sign. So rev-vdW-DF2 missed our pass mark (0.2 eV and 25%, with differences under 50% off and 85% right in sign). Trends between faces are barely tested. No measured case had a halogen, a precursor or a large ligand, or was on Mo or a compound.", "A random 75 early fragments were searched again, about three times as hard and from another seed. In rev-vdW-DF2 that found a state over 0.1 eV lower (3% of a mean formation energy) in 6 of them, by at most 0.8 eV. The larger ones among them had had about 50 to 65 starts on PET-MAD, where later ones have 112."], "first_starts_that_became_something_else_on_PET-MAD": {"Me-amd* + SiH*": 9, "cyclo[C(CH3)(NCH3)N(CH3)SiH]*": 2, "CH3CNCH3* + SiHNCH3*": 1}, "formation_energy_eV": {"reaction": "4 CH4(g) + 2 NH3(g) + SiH4(g) → SiHN(C(CH3)(NCH3))(CH3)* + 8 H2(g)", "rev-vdW-DF2": 2.25, "r²SCAN+rVV10": 2.86, "optB88-vdW": 2.11, "RPBE": 4.52, "range": "2.41 eV, 82% of their mean size (0.75 eV without RPBE)", "signs": "agree"}, "in_rev-vdW-DF2": {"bonded": "N to 1 Sc (×2); Si to 4 Sc and 1 Si; H to 1 Sc", "bonds_to_the_slab_Å": {"N5–Sc(s)": [2.26], "N11–Sc(s)": [2.49], "Si16–Si(s)": [2.34], "Si16–Sc(s)": [2.82, 2.88, 3.25, 3.3], "H17–Sc(s)": [2.05]}, "own_bonds_Å": {"C1–N5": 1.47, "N5–C6": 1.31, "C6–C7": 1.5, "C6–N11": 1.39, "N11–C12": 1.48, "N11–Si16": 2.01, "Si16–H17": 1.59}, "bader_charge_e": -0.99, "bader_charges_e": {"C1": 0.31, "N5": -1.21, "C6": 0.98, "C7": 0.01, "N11": -1.33, "C12": 0.28, "Si16": 0.59}, "work_function_eV": {"clean": 2.93, "with_it": 2.51}, "d_band_centre_of_the_bonded_atoms_when_clean_eV": 1.38, "largest_move_of_a_slab_atom_Å": 0.27, "wavenumbers_cm-1": "44 72 84 97 111 146 156 191 213 231 247 261 308 318 362 413 506 538 556 589 792 933 995 1010 1065 1084 1095 1109 1116 1139 1302 1349 1381 1403 1411 1417 1433 1439 1457 1465 1541 1573 2880 2897 2938 2945 2952 2978 2982 2987 3077", "poses_and_their_eV_above_it_on_the_structures_mesh": [["N to 1 Sc (×2); Si to 4 Sc and 1 Si; H to 1 Sc", 0.0], ["N to 1 Sc (×2); Si to 3 Sc and 1 Si; H to 1 Sc", 0.03], ["N to 1 Sc (×2); C to 2 Sc; Si to 3 Sc and 1 Si; H to 1 Sc", 0.06], ["N to 1 Sc (×2); Si to 3 Sc and 1 Si", 0.16]], "structure_Å": "C1 0.00 0.00 3.02; H2 0.79 -0.51 2.45; H3 0.39 0.20 4.03; H4 -0.84 -0.72 3.10; N5 -0.38 1.23 2.31; C6 -1.18 2.08 2.90; C7 -1.89 1.78 4.19; H8 -2.98 1.88 4.06; H9 -1.60 2.50 4.98; H10 -1.69 0.77 4.55; N11 -1.36 3.33 2.33; C12 -2.19 4.29 3.08; H13 -3.19 3.87 3.30; H14 -1.72 4.62 4.02; H15 -2.34 5.19 2.46; Si16 0.38 4.05 1.62; H17 -0.26 5.49 1.85; Sc(s) 0.28 1.09 0.15; Sc(s) -2.49 3.67 0.14; Si(s) 0.08 3.73 -0.69; Sc(s) 2.73 3.72 0.10; Sc(s) -0.10 6.39 0.02"}, "run_times": ["a search for a fragment's poses with the learned potential PET-MAD (81 atoms): 743 s on 16 vCPUs (AMD EPYC).", "relaxations with a learned potential, and not DFT (81 atoms): 24 s on one shared H100.", "rev-vdW-DF2 relaxation of a slab, 6 runs (64 to 81 atoms): 66 to 318 s each on 16 vCPUs (AMD EPYC, Intel Xeon).", "rev-vdW-DF2 single point on a slab, with a search for lower electronic states, 4 runs (64 to 81 atoms): 26 to 328 s each on 16 vCPUs (AMD EPYC, Intel Xeon).", "r²SCAN+rVV10 single point on a slab, with a search for lower electronic states, 2 runs (64 to 81 atoms): 99 to 174 s each on 16 vCPUs (AMD EPYC).", "optB88-vdW single point on a slab, with a search for lower electronic states, 2 runs (64 to 81 atoms): 34 to 37 s each on 16 vCPUs (AMD EPYC).", "RPBE single point on a slab, with a search for lower electronic states, 2 runs (64 to 81 atoms): 48 to 64 s each on 16 vCPUs (Intel Xeon).", "rev-vdW-DF2 force constants of an adsorbate by finite differences in the DFT code, 3 runs (81 atoms): 380 to 948 s each on 16 vCPUs (AMD EPYC, Intel Xeon)."]}